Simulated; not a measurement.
{"formula": "Sr2HoMoO6", "space_group": "P2_1/c", "property": "magnetic ground state among collinear orders", "method": {"name": "r²SCAN+U (U = 2.7 eV on Mo)", "program": "our DFT code", "known_error": "On oxides and halides with a U in our tests, it told rightly whether a magnet has a net moment or is an antiferromagnet in 158 of 184, missed measured ordered moments by 0.3 μB on average, and gave an order to 10 of 11 that really have none. Its competing phases and elements may have used one too. Put on one zero, their energies agreed within 0.13 meV per atom in nine of ten, but about one magnetic run in fifty ended in another state."}, "notes": ["The moments are spins alone, and a site's is that within a sphere whose radius is about 0.4 of its atom's shortest bond. That holds only a third to three quarters of a 4d or 5d ion's spin.", "Ho is calculated as trivalent, with its 4f electrons held in the core, so their moment and levels are left out. Its PAW file is pslibrary's, regenerated with an added f projector that was set by agreement with VASP.", "The gap in r²SCAN+U may be too narrow, but a U on Mo or W can also open a gap in a crystal that is really a metal.", "A U can give moments to a compound with one d electron that really has none, as it does the metal SrVO₃, and VO₂, whose ions really pair."], "caution": "Some of these results are doubtful; see the notes after them.", "values": {"magnetic_order_without_4f_moments": "ferromagnetic", "kind_of_order_is_decided_in_this_method": true, "net_moment_without_4f_moments_μB_per_formula_unit": 1.0, "magnetisation_without_4f_moments_T": 0.084, "site_moments_without_4f_moments_μB": {"Mo": 0.54}, "list_of_orders": [{"order": "parallel spins", "energy_meV_per_magnetic_atom": 0}, {"order": "spins opposed in none of the Mo–Mo pairs at 5.76 Å, 1/3 at 5.80 Å and 1/4 at 5.82 Å", "energy_meV_per_magnetic_atom": 0.8}, {"order": "spins opposed in all of the Mo–Mo pairs at 5.76 Å, 2/3 at 5.80 Å and none at 5.82 Å", "energy_meV_per_magnetic_atom": 1.4}, {"order": "spins opposed in none of the Mo–Mo pairs at 5.76 Å, 1/3 at 5.80 Å and half at 5.82 Å", "energy_meV_per_magnetic_atom": 2.4}]}, "structure": {"cell": {"a": 5.764, "b": 5.803, "c": 10.098, "beta": 125.07}, "sites": [["Sr", "4e", 0.2524, 0.0351, 0.7476], ["Ho", "2a", 0, 0, 0], ["Mo", "2d", 0.5, 0, 0.5], ["O", "4e", 0.1906, 0.0194, 0.262], ["O", "4e", 0.2578, 0.6962, 0.0379], ["O", "4e", 0.3502, 0.2297, 0.0373]], "relaxed_in": "r²SCAN+U (U = 2.7 eV on Mo)", "starting_structure": "a calculated one from the Open Quantum Materials Database"}, "ground_state": {"method": "r²SCAN+U", "program": "our DFT code", "energy_above_hull_meV_per_atom": 0}, "notes_on_the_results": {"notes": ["By their coarse meshes of k-points, the list's energies can be several meV off.", "This is the lowest state found from ten collinear starts. The list's distances and energies, per Mo, are from rougher runs with fewer k-points, on the structure relaxed from parallel spins. With the full k-points, and relaxed only where that promised a gain, the best other state of short period lies 1.4 meV per Mo higher. An order that turns over less often, as with two layers up and two down, lies closer to parallel spins, at +0.9 meV per Mo with the full k-points, but isn't counted as the best other state. The list leaves out further states, from +2.6 up.", "The electrons with a U may settle in several states, and this is the lowest that a search found in this cell."]}}